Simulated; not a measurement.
{"formula": "YCu3Si2", "space_group": "C2/m", "property": "orbital make-up of the electronic states", "method": {"name": "r²SCAN, with Löwdin's projections of the states", "program": "our DFT code", "known_error": "In our tests on 61 crystals, our DFT code and VASP agreed within 0.05 eV on a centre and 1 point on a share nine times in ten, but another choice of orbitals often changes a share by 10 to 60% of itself, and typically moves a centre by 0.1 eV, or by 0.3 for an early metal's d and 0.7 for a metal's p."}, "notes": ["Our DFT code projects the states on free atoms' orbitals, made orthogonal by Löwdin's method, and our own script averages over energy, so counts and shares are approximate.", "A shell's centre is the mean energy of the middle 80% of its filled states, over all its element's atoms, and its marks are the means around their 10% and 90% points. Its count includes its share of the bonds, so a formally empty shell has one too.", "Energies are from the Fermi level, and states are counted down to −12 eV, or −17 for Y 4d and Si 3p. A shell may have gaps between its marks, so its centre is a mean and needn't be a level. Weight in a distant band can pull a mark far out, and the centre too.", "Densities of states are of both spins, and are converged to about 5%, except beside narrow peaks and in dips. Those at the Fermi level are averaged over about 0.1 eV, so beside a steep edge they take in its tail.", "The rest of the states lies in shells that aren't named, such as most elements' outer s, or in no orbital, as between the atoms. Most metals' empty p shells aren't projected on, so their neighbours' counts and shares take in part of that weight.", "The d shell of Y is wide enough to take in part of the neighbours' states, so its weight in the filled states and at the Fermi level can be too high."], "structure": {"cell": {"a": 14.559, "b": 3.89, "c": 7.098, "beta": 115.2}, "sites": [["Y", "4i", 0.1513, 0, 0.0706], ["Cu", "4i", 0.0365, 0, 0.3699], ["Cu", "4i", 0.3152, 0, 0.5513], ["Cu", "4i", 0.4044, 0, 0.3238], ["Si", "4i", 0.1906, 0, 0.6825], ["Si", "4i", 0.4805, 0, 0.8247]], "relaxed_in": "r²SCAN", "starting_structure": "a calculated one from the Alexandria database"}, "values": {"filled_shells": {"Y 4d": {"electrons_per_atom": 2.3, "centre_eV": -2.55, "lower_mark_eV": -7.6, "upper_mark_eV": -0.4}, "Cu 3d": {"electrons_per_atom": 9.7, "centre_eV": -3.56, "lower_mark_eV": -4.8, "upper_mark_eV": -2.3}, "Si 3p": {"electrons_per_atom": 3.4, "centre_eV": -3.45, "lower_mark_eV": -6.5, "upper_mark_eV": -0.7}}, "states_at_the_fermi_level_per_eV_per_atom": 0.25, "mean_states_per_eV_per_atom_in_ranges_from_the_fermi_level": {"−1.5 to 0 eV": 0.46, "−0.3 to 0 eV": 0.34, "0 to 0.3 eV": 0.24, "0 to 1.5 eV": 0.21}, "shares_at_the_fermi_level_percent": {"Si 3p": 40, "Y 4d": 25, "Cu 3d": 19, "the rest": 16}, "states_at_the_fermi_level_per_eV_per_atom_of_its_element": {"Y 4d": 0.39, "Cu 3d": 0.096, "Si 3p": 0.3}}, "ground_state": {"method": "r²SCAN", "program": "our DFT code", "energy_above_hull_meV_per_atom": 56, "magnetic_order": "none"}, "notes_on_the_results": {"notes": ["Within 1.5 eV of the Fermi level the density of states, per eV and atom and averaged over about 0.1 eV, is highest (0.57) at the lower end of that range. Within 1.5 eV of the Fermi level it is lowest (0.16) at the upper end of that range."]}, "run_times": {"this_property": ["Our DFT code, r²SCAN single point with density of states (12 atoms, 600 k-points, 3,240-point k-mesh for the density of states): 96 s on 16 vCPUs (AMD EPYC)."]}}